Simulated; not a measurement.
{"formula": "Ti6NbZn5", "space_group": "Cmmm", "property": "relaxed structure and formation energy", "method": {"name": "r²SCAN", "program": "dft", "known_error": "On alloys and other crystals with few anions or none in our tests, it missed measured formation enthalpies by 0.05 eV per atom and volumes by 1.5% on average. Its competing phases and elements may have used any of our builds. Put on one zero, their energies agreed within 0.13 meV per atom in nine of ten, but about one magnetic run in fifty ended in another state."}, "notes": ["A learned potential took the relaxation's first steps, and DFT finished it. No distortion of lower symmetry was looked for, except any that an order of spins or orbitals brings, so the crystal may be unstable against one.", "The hull is built from a list of measured and predicted phases of these elements, in the same method. Most of those were relaxed by a learned potential and then loosely by DFT, which in a few left the potential's cell as it was.", "In our tests the cohesive energies of 22 transition metals missed by 0.4 eV per atom on average, and a compound carries its elements' errors in proportion.", "The states at the Fermi level are averaged over about 0.1 eV.", "A label such as Ti1 counts that element's sites, in the structure's order.", "The formation energy is relative to ω-Ti (lower in r²SCAN than its usual form), bcc Nb and hcp Zn.", "Our list of phases has no other structure of this formula, so none was compared."], "caution": "Some of these results are doubtful; see the notes after them.", "values": {"formation_energy_eV_per_atom": -0.187, "energy_above_hull_meV_per_atom": 34, "cohesive_energy_eV_per_atom": 3.68, "band_gap_eV": 0.0, "states_at_fermi_level_per_eV_per_atom": 0.71, "unenhanced_sommerfeld_coefficient_mJ_per_K2_per_mol_of_atoms": 1.66, "density_g_per_cm3": 6.23, "volume_Å3_per_atom": 15.71, "magnetic_order": "antiferromagnetic", "kind_of_order_is_decided_in_this_method": false, "net_moment_μB_per_formula_unit": 0.0, "dimensions_of_bonding": 3, "is_polar": false, "nearest_neighbours_Å": {"Ti–Zn": 2.68, "Ti–Nb": 2.73}, "neighbours": {"Ti1": "6 Zn (2 at 2.68 and 4 at 2.73 Å), 2 Nb at 2.74 Å and 6 Ti (1 at 3.11, 1 at 3.16 and 4 at 3.17 Å)", "Ti2": "7 Zn (3 at 2.73, 3 at 2.74 and 1 at 2.77 Å), 1 Nb at 2.73 Å and 6 Ti (1 at 3.11, 3 at 3.16 and 2 at 3.17 Å)", "Nb": "8 Ti (4 at 2.73 and 4 at 2.74 Å) and 6 Zn (4 at 3.12 and 2 at 3.14 Å)", "Zn1": "8 Ti (4 at 2.73 and 4 at 2.74 Å), 2 Nb at 3.14 Å and 4 Zn at 3.17 Å", "Zn2": "8 Ti (2 at 2.68, 4 at 2.73 and 2 at 2.77 Å), 2 Nb at 3.12 Å and 2 Zn at 3.14 Å", "Zn3": "8 Ti (4 at 2.73 and 4 at 2.74 Å) and 6 Zn (2 at 3.14, 2 at 3.15 and 2 at 3.17 Å)"}, "lowest_mixture_of_other_formulas": [{"formula": "TiZn", "space_group": "P4/mmm", "share_of_atoms": 0.667, "formation_energy_eV_per_atom": -0.263, "structure_is_by_analogy": true}, {"formula": "Ti2Zn", "space_group": "I4/mmm", "share_of_atoms": 0.25, "formation_energy_eV_per_atom": -0.18, "structure_is_from": "the Materials Project"}, {"formula": "Nb", "share_of_atoms": 0.083}], "energy_above_that_mixture_meV_per_atom": 34}, "structure": {"cell": {"a": 4.478, "b": 13.419, "c": 6.272}, "sites": [["Ti", "4k", 0, 0, 0.2522], ["Ti", "8n", 0, 0.3329, 0.2478], ["Nb", "2b", 0.5, 0, 0], ["Zn", "2c", 0.5, 0, 0.5], ["Zn", "4i", 0, 0.1616, 0], ["Zn", "4j", 0, 0.1675, 0.5]], "relaxed_in": "r²SCAN", "before_relaxation": {"source": "a calculated one from the Alexandria database", "space_group": "Cmmm", "cell": {"a": 4.503, "b": 13.475, "c": 6.314}, "sites": [["Ti", "4k", 0, 0, 0.2517], ["Ti", "8n", 0, 0.3336, 0.2486], ["Nb", "2b", 0.5, 0, 0], ["Zn", "2c", 0.5, 0, 0.5], ["Zn", "4i", 0, 0.1636, 0], ["Zn", "4j", 0, 0.1677, 0.5]]}}, "notes_on_the_results": {"notes": ["The magnetic order is undecided, since the lowest states are too close to rank with confidence. DFT often gives a metal weak moments that the real one lacks, so this one's may not be real."]}, "run_times": {"relaxation_and_ground_state": ["The learned potential PET-MAD, first guess at the structure, which DFT may not use (12 atoms): 12 s on 4 vCPUs (AMD EPYC).", "r²SCAN single point, 2 runs (12 atoms): 13 s (270 k-points, light settings) and 21 s (48 k-points, spin-polarised) on 4 vCPUs (AMD EPYC).", "r²SCAN single point, 24 runs (spin-polarised): from 11 s (12 atoms, 300 k-points, light settings) to 84 s (24 atoms, 288 k-points) on 16 vCPUs (AMD EPYC), summing to 14 min.", "r²SCAN relaxation, 2 runs (spin-polarised): 24 s (12 atoms, 192 k-points, 5 steps) and 4.0 min (24 atoms, 288 k-points, 9 steps) on 16 vCPUs (AMD EPYC).", "r²SCAN single point, 8 runs (spin-polarised, light settings): from 51 s to 2.9 min (both of those: 12 atoms, 270 k-points) on 16 vCPUs (AMD EPYC), summing to 13 min.", "r²SCAN single point with band energies (24 atoms, 288 k-points, bands at 131 k-points, spin-polarised): 79 s on 16 vCPUs (AMD EPYC).", "Together these used 8.9 vCPU-hours."]}}